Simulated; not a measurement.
{"material": "amorphous Ge₃₅Se₃₆Te₂₉", "family": "infrared chalcogenide glasses", "design": {"base": "Se", "second": "Te", "second_percent": 29, "third": "Ge", "third_percent": 35, "fourth": null, "fourth_percent": 0}, "nominal_atomic_percent": {"Ge": 35.0, "Se": 36.0, "Te": 29.0}, "method": "One cell of this glass, which learned potentials quenched from the melt and DFT then relaxed. One cell's values scatter about the glass's. The melts were cooled under a load, which was chosen to bring six trial glasses near their measured densities. So fast a quench leaves more disorder than a real glass has, and the composition may really crystallise or unmix. VASP then calculated the cells in r²SCAN+rVV10 at one k-point, without spin. A cell counts as relaxed if no force is over 0.15 eV/Å. A learned potential proposes how the ions follow a strain or a field, and directions in which it slides are pinned. That can leave one cell's modulus a fifth too high. The moduli are Voigt's averages, an upper bound. Neighbours are counted within 0.4 Å of the sum of their covalent radii but not across four-membered rings, and their means are over the atoms. The mean bond length averages each kind of bond's median. The formation energy is from the elements' crystals and molecules, whose runs had their own cutoff and k-meshes, with no correction. The electrons' responses are plain r²SCAN's. The spectrum is of independent electrons on a finer mesh, with the empty bands raised by HSE06's shift. Tauc's line is fitted where α is 100,000 to 400,000 per cm. The index is at 1550 nm, from that spectrum alone. The index leaves out the defects' absorption, below the Tauc gap or under 0.25 eV in r²SCAN. A nearly gapless cell's index can be a fifth from the others'.", "check_against_measurements": {"summary": "Against measurements on chalcogenide films and glasses, this method's mean error, and its root-mean-square error in a change, were: density 3% low and 4% (32 cases, and 1 with no value); Young's modulus 14% low and 20% (32 cases); index 7% high and 11% (18 cases); dielectric constant κ 4% high and 24% (8 cases, and 2 with no value); Tauc gap 22% low and 29% (27 cases). Over amorphous materials of all sorts, they were 1% high and 2% for 50 bond lengths, and 1% high and 13% for 53 coordination numbers. Between like materials the Tauc gap did no better than predicting no change. There were too few cases to judge dielectric constant κ. No formation energy or thermal conductivity was compared.", "properties": {"density": {"bar": "met", "least_change_taken_as_resolved": "10%"}, "Young's modulus": {"bar": "missed, with an error in a change of 20%, against a bar of 13% and 44% for predicting no change", "least_change_taken_as_resolved": "22%"}, "refractive index": {"bar": "missed, with an error in a change of 11%, against a bar of 3.5% and 22% for predicting no change", "least_change_taken_as_resolved": "13%"}, "mean bond length": {"bar": "missed, with an error in a change of 2.7% among films, against a bar of 2% and 22% for predicting no change", "least_change_taken_as_resolved": "4%"}, "mean coordination number": {"bar": "missed, with an error in a change of 13% (15% among films), against a bar of 10% and 69% for predicting no change", "least_change_taken_as_resolved": "17%"}}, "failed": {"Tauc gap, between like materials": "an error in a change of 29%, against a bar of 9% and 24% for predicting no change"}}, "atoms_in_the_cell": {"Ge": 35, "Se": 36, "Te": 29}, "density_g_per_cm3": 4.843, "youngs_modulus_gpa": 18.505, "mean_coordination": 2.7, "mean_bond_length_angstrom": 2.51, "formation_energy_ev_per_atom": -0.086, "refractive_index": 3.431, "tauc_gap_ev": 0.951, "bulk_modulus_gpa": 14.461, "shear_modulus_gpa": 7.191, "hse06_gap_between_levels_at_gamma_ev": 0.581, "failures": ["It gave no response to a field. Its ε∞ was very uneven or far too large, as a level in the gap can make it, and is left out."], "structure_from_the_learned_potential": {"cubic_cell_side_angstrom": 14.482, "positions_angstrom": {"Ge": [[0.747, 10.059, 9.752], [11.697, 0.307, 13.693], [5.932, 5.838, 13.457], [11.861, 2.745, 8.44], [4.672, 13.584, 7.846], [13.428, 1.377, 2.202], [10.394, 11.672, 12.385], [8.008, 3.472, 1.536], [8.307, 14.461, 0.752], [12.764, 5.728, 10.576], [13.793, 8.609, 12.996], [6.803, 9.143, 5.521], [1.652, 13.602, 2.661], [10.585, 11.65, 0.361], [4.063, 12.758, 4.37], [7.269, 11.54, 6.204], [8.422, 2.542, 9.965], [13.673, 4.963, 4.334], [6.286, 2.248, 12.889], [0.495, 2.499, 12.849], [0.99, 3.346, 9.866], [0.705, 8.231, 5.788], [0.108, 7.651, 2.07], [0.087, 1.132, 5.313], [10.226, 7.904, 12.219], [4.224, 7.272, 6.205], [7.166, 10.035, 12.694], [3.162, 11.857, 10.845], [10.784, 6.748, 9.152], [6.139, 4.931, 4.198], [11.937, 9.503, 6.762], [2.946, 2.357, 6.897], [13.814, 10.767, 7.778], [8.351, 3.695, 7.21], [7.222, 6.755, 2.883]], "Se": [[12.99, 5.906, 2.156], [9.134, 5.495, 2.155], [12.97, 7.433, 6.149], [5.143, 1.157, 6.871], [13.941, 4.325, 8.348], [3.197, 3.346, 9.169], [8.931, 1.487, 7.878], [6.827, 1.055, 10.921], [8.642, 8.524, 13.897], [0.889, 4.656, 11.925], [11.285, 9.804, 11.226], [1.677, 7.332, 3.825], [3.406, 12.078, 6.517], [8.554, 12.188, 1.457], [8.994, 6.535, 10.733], [4.727, 12.433, 12.528], [0.796, 14.389, 0.598], [2.184, 7.427, 7.491], [9.395, 0.566, 13.22], [3.355, 0.438, 3.633], [12.189, 13.281, 1.01], [4.625, 8.96, 4.534], [1.16, 0.661, 7.329], [7.558, 3.244, 5.07], [3.401, 14.007, 9.808], [3.106, 10.068, 9.266], [8.388, 8.627, 3.817], [0.66, 10.597, 5.8], [6.68, 12.329, 8.374], [8.124, 12.09, 11.891], [9.167, 1.515, 2.348], [0.221, 1.264, 10.832], [13.176, 13.073, 7.907], [14.231, 13.573, 4.084], [7.071, 4.363, 9.076], [12.024, 6.623, 13.094]], "Te": [[0.79, 11.59, 11.845], [10.66, 4.942, 7.18], [0.916, 2.88, 3.507], [9.66, 12.676, 6.024], [11.988, 1.423, 5.71], [11.295, 9.289, 1.127], [5.362, 7.375, 1.135], [4.874, 7.102, 11.327], [1.433, 7.552, 14.393], [12.735, 2.72, 14.259], [13.584, 10.05, 2.509], [12.163, 13.4, 11.496], [11.576, 3.313, 3.784], [6.599, 12.965, 4.157], [6.574, 7.337, 7.368], [10.733, 3.156, 11.017], [5.81, 0.391, 0.198], [6.425, 9.147, 10.422], [5.073, 10.49, 14.173], [5.525, 3.385, 2.225], [0.381, 7.6, 10.629], [11.344, 10.952, 4.645], [9.739, 8.851, 7.892], [8.239, 3.965, 13.447], [4.205, 3.827, 12.732], [2.543, 1.874, 14.369], [3.845, 4.899, 5.295], [2.758, 11.275, 2.639], [10.769, 12.928, 8.762]]}}, "structure_relaxed_by_dft": {"cubic_cell_side_angstrom": 14.605, "positions_angstrom": {"Ge": [[0.597, 10.31, 9.916], [12.12, 0.496, 13.48], [6.222, 5.826, 13.49], [12.123, 2.849, 8.487], [4.638, 13.62, 7.857], [13.474, 1.632, 2.016], [10.37, 11.619, 12.51], [8.18, 3.374, 1.543], [8.648, 14.547, 0.804], [12.96, 5.869, 10.87], [13.845, 8.694, 13.202], [6.871, 9.218, 5.467], [1.496, 13.836, 2.673], [10.814, 11.734, 0.308], [3.943, 12.848, 4.389], [7.283, 11.626, 6.139], [8.479, 2.389, 9.982], [13.722, 5.099, 4.527], [6.565, 2.106, 12.992], [0.607, 2.875, 13.067], [1.058, 3.346, 9.923], [0.688, 8.354, 5.905], [0.022, 7.811, 2.175], [14.585, 1.139, 5.288], [10.244, 7.929, 12.383], [4.251, 7.369, 6.175], [7.159, 10.063, 12.814], [3.12, 12.022, 10.974], [10.897, 6.743, 9.418], [6.195, 4.938, 4.182], [11.988, 9.561, 6.918], [2.898, 2.288, 6.831], [13.808, 10.953, 7.877], [8.454, 3.721, 7.296], [7.267, 6.743, 2.852]], "Se": [[12.851, 6.296, 2.541], [9.19, 5.501, 2.089], [13.13, 7.497, 6.432], [5.111, 1.043, 6.83], [14.181, 4.327, 8.343], [3.233, 3.112, 9.164], [9.032, 1.47, 7.853], [6.913, 0.92, 10.961], [8.704, 8.658, 14.068], [1.281, 4.813, 11.857], [11.332, 9.769, 11.365], [1.626, 7.486, 3.903], [3.342, 12.114, 6.551], [8.895, 12.314, 1.594], [9.034, 6.482, 10.941], [4.75, 12.562, 12.629], [0.721, 0.267, 0.65], [2.253, 7.542, 7.528], [9.635, 0.417, 13.345], [3.231, 0.442, 3.73], [12.604, 13.218, 0.495], [4.695, 9.019, 4.47], [1.063, 0.631, 7.295], [7.617, 3.294, 5.163], [3.431, 14.123, 9.862], [2.971, 10.219, 9.43], [8.467, 8.606, 3.796], [0.519, 10.709, 5.872], [6.669, 12.363, 8.332], [8.128, 12.067, 11.924], [9.482, 1.531, 2.39], [0.053, 1.519, 11.148], [13.079, 13.26, 7.863], [14.188, 13.71, 4.065], [7.175, 4.29, 9.196], [12.112, 6.678, 13.216]], "Te": [[0.764, 11.816, 12.052], [10.777, 5.023, 7.361], [0.803, 2.946, 3.568], [9.69, 12.67, 5.915], [12.018, 1.556, 5.792], [11.426, 9.371, 1.179], [5.428, 7.26, 1.042], [4.863, 7.065, 11.512], [1.254, 7.414, 14.577], [13.289, 3.522, 0.039], [13.796, 10.271, 2.394], [12.097, 13.198, 11.382], [11.49, 3.622, 4.06], [6.481, 12.951, 4.071], [6.596, 7.407, 7.33], [10.715, 2.944, 11.156], [6.116, 0.319, 0.257], [6.434, 9.073, 10.568], [5.108, 10.654, 14.306], [5.684, 3.251, 2.264], [0.339, 7.82, 10.77], [11.356, 10.844, 4.708], [9.83, 8.828, 8.123], [8.605, 3.802, 13.512], [4.523, 3.762, 12.807], [2.695, 2.032, 14.467], [3.901, 4.965, 5.325], [2.569, 11.468, 2.582], [10.733, 12.983, 8.866]]}}, "run_times": ["melt and quench on a learned NEP in LAMMPS, and an anneal on PET-MAD-S 1.6, 6 runs (100 atoms): 674 to 1,076 s each on 4 vCPUs (AMD EPYC, Intel Xeon).", "r²SCAN+rVV10 relaxation in VASP, 6 runs (100 atoms): 436 to 946 s each on 16 vCPUs (AMD EPYC, Intel Xeon).", "r²SCAN response to a field in VASP, 3 runs (100 atoms): 1,238 to 3,422 s each on 16 vCPUs (AMD EPYC, Intel Xeon).", "r²SCAN+rVV10 force constants in VASP, 3 runs (100 atoms): 464 to 734 s each on 16 vCPUs (AMD EPYC, Intel Xeon).", "r²SCAN+rVV10 elastic constants in VASP, 6 runs (100 atoms): 680 to 1,447 s each on 16 vCPUs (AMD EPYC, Intel Xeon).", "HSE06 levels in VASP, 4 runs (100 atoms): 165 to 231 s each on 16 vCPUs (AMD EPYC, Intel Xeon).", "r²SCAN optical spectrum in VASP, 4 runs (100 atoms): 455 to 896 s each on 16 vCPUs (AMD EPYC).", "r²SCAN response to a field in VASP, with no result: 73 s on 16 vCPUs (Intel Xeon)."]}